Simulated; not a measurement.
{"material": "amorphous Al₅₉Si₄₁ oxynitride with 12% N", "family": "amorphous high-κ oxides", "design": {"base": "Al", "second": "Si", "second_percent": 41, "third": null, "third_percent": 0, "fourth": null, "fourth_percent": 0, "nitrogen": 12}, "nominal_atomic_percent": {"Al": 22.62, "N": 7.4, "O": 54.26, "Si": 15.72}, "method": "One cell of this glass, which learned potentials quenched from the melt and DFT then relaxed. One cell's values scatter about the glass's. Springs kept the hot anions from pairing. So fast a quench leaves more disorder than a real glass has, and the composition may really crystallise or unmix. VASP then calculated the cells in r²SCAN+rVV10 at one k-point, without spin. A cell counts as relaxed if no force is over 0.15 eV/Å. A learned potential proposes how the ions follow a strain or a field, and directions in which it slides are pinned. That can leave one cell's modulus a fifth too high. The moduli are Voigt's averages, an upper bound. Neighbours are counted within 1.32 times the cation's usual distance to its three nearest anions, and their means are over the cations. The mean bond length averages each kind of bond's median. The formation energy is from the elements' crystals and molecules, whose runs had their own cutoff and k-meshes, with no correction. The electrons' responses are plain r²SCAN's. The spectrum is of independent electrons on a finer mesh, with the empty bands raised by HSE06's shift. Tauc's line is fitted where α is 30,000 to 200,000 per cm, and no gap is given where it ends well below the cells' lowest transitions. The index is at 633 nm, from ε∞ in a finite field, with that spectrum's dispersion.", "check_against_measurements": {"summary": "Against measurements on dense films and bulk glasses of oxides and oxynitrides, this method's mean error, and its root-mean-square error in a change, were: density 1% low and 5% (45 cases); Young's modulus 18% low and 21% (29 cases); index 1% high and 3% (34 cases); dielectric constant κ 3% low and 37% (76 cases); Tauc gap 13% low and 23% (31 cases, and 1 with no value). Over amorphous materials of all sorts, they were 1% high and 2% for 50 bond lengths, and 1% high and 13% for 53 coordination numbers. No formation energy or thermal conductivity was compared.", "properties": {"density": {"bar": "met", "least_change_taken_as_resolved": "12%"}, "Young's modulus": {"bar": "missed, with an error in a change of 21% (23% among films), against a bar of 11% and 64% for predicting no change", "least_change_taken_as_resolved": "26%"}, "refractive index": {"bar": "missed, with an error in a change of 4.1% among films, against a bar of 3.5% and 19% for predicting no change", "least_change_taken_as_resolved": "7%"}, "dielectric constant κ": {"bar": "missed, with an error in a change of 37% (45% among films), against a bar of 15% and 90% for predicting no change", "least_change_taken_as_resolved": "57%"}, "Tauc gap": {"bar": "missed, with an error in a change of 23%, against a bar of 9% and 39% for predicting no change", "least_change_taken_as_resolved": "26%"}, "mean bond length": {"bar": "missed, with an error in a change of 2.7% among films, against a bar of 2% and 22% for predicting no change", "least_change_taken_as_resolved": "4%"}, "mean coordination number": {"bar": "missed, with an error in a change of 13% (15% among films), against a bar of 10% and 69% for predicting no change", "least_change_taken_as_resolved": "17%"}}}, "atoms_in_the_cell": {"Al": 23, "N": 7, "O": 56, "Si": 16}, "density_g_per_cm3": 2.863, "youngs_modulus_gpa": 114.78, "mean_coordination": 4.231, "mean_bond_length_angstrom": 1.747, "formation_energy_ev_per_atom": -2.817, "bulk_modulus_gpa": 87.544, "shear_modulus_gpa": 44.784, "failures": [], "structure_from_the_learned_potential": {"cubic_cell_side_angstrom": 10.618, "positions_angstrom": {"Al": [[4.122, 9.536, 6.155], [6.753, 7.204, 9.328], [7.409, 5.679, 4.59], [2.942, 6.881, 6.717], [8.107, 9.285, 8.497], [4.93, 0.303, 10.24], [10.386, 1.899, 2.916], [1.123, 8.088, 10.442], [0.782, 9.701, 2.375], [5.297, 7.53, 3.045], [8.252, 4.07, 8.393], [3.567, 1.487, 7.63], [7.278, 1.673, 1.491], [5.296, 4.54, 3.167], [0.083, 3.23, 0.154], [4.127, 5.356, 8.71], [6.672, 1.725, 8.306], [0.867, 6.372, 8.231], [0.147, 10.61, 0.027], [6.236, 7.777, 6.192], [2.211, 3.913, 2.2], [1.52, 9.582, 7.71], [8.0, 10.08, 0.371]], "N": [[10.181, 5.823, 7.113], [0.106, 6.694, 9.862], [3.989, 3.617, 2.304], [9.136, 10.461, 9.534], [6.163, 4.019, 4.905], [6.02, 1.95, 2.811], [0.447, 10.074, 6.298]], "O": [[4.15, 4.073, 9.848], [2.717, 7.388, 0.044], [10.014, 3.315, 1.763], [2.42, 9.198, 2.385], [7.05, 1.489, 5.321], [7.536, 8.539, 10.217], [0.568, 0.754, 1.721], [8.211, 2.307, 8.999], [7.568, 3.275, 0.853], [2.617, 2.104, 8.952], [5.193, 7.24, 1.331], [1.867, 1.851, 5.941], [7.921, 5.785, 9.302], [2.304, 6.742, 5.14], [1.25, 9.715, 9.471], [9.272, 8.249, 7.784], [8.31, 2.932, 3.323], [10.389, 9.562, 3.679], [8.955, 5.538, 1.181], [10.217, 1.48, 4.644], [4.42, 7.821, 6.518], [2.988, 4.23, 4.844], [0.098, 9.008, 0.926], [6.49, 3.42, 7.767], [1.413, 2.787, 3.37], [3.114, 9.852, 4.842], [1.847, 5.494, 2.778], [9.774, 4.236, 9.648], [3.171, 10.373, 7.405], [5.893, 9.69, 5.817], [7.419, 0.252, 7.539], [4.084, 1.682, 0.53], [0.551, 3.948, 5.579], [8.75, 3.732, 6.77], [4.954, 9.209, 3.121], [9.074, 5.17, 4.599], [7.65, 6.566, 6.317], [4.871, 5.216, 7.091], [5.004, 6.758, 9.493], [5.078, 1.095, 8.67], [2.532, 5.648, 8.011], [1.737, 7.862, 7.598], [0.052, 1.717, 9.944], [8.534, 0.467, 1.707], [4.433, 2.537, 6.539], [1.859, 3.408, 0.495], [10.209, 1.61, 7.405], [7.025, 5.073, 2.776], [4.338, 6.043, 3.564], [9.849, 7.72, 5.323], [6.56, 0.579, 0.191], [8.451, 9.815, 5.382], [6.423, 7.213, 4.396], [6.682, 8.259, 7.906], [4.498, 9.289, 10.34], [3.541, 0.876, 2.902]], "Si": [[9.517, 1.328, 8.823], [9.789, 4.641, 5.956], [4.269, 7.743, 0.116], [5.435, 3.804, 6.508], [1.765, 3.166, 4.943], [3.202, 2.861, 10.226], [0.335, 1.108, 6.026], [10.027, 9.305, 5.179], [3.525, 9.908, 3.301], [8.337, 4.169, 1.974], [9.4, 5.766, 10.252], [6.906, 2.585, 4.137], [4.434, 2.025, 2.253], [9.209, 7.105, 6.669], [7.22, 0.016, 5.91], [2.78, 5.71, 4.058]]}}, "structure_relaxed_by_dft": {"cubic_cell_side_angstrom": 10.618, "positions_angstrom": {"Al": [[4.11, 9.548, 6.187], [6.76, 7.183, 9.267], [7.451, 5.642, 4.602], [2.903, 6.926, 6.687], [8.108, 9.279, 8.436], [4.844, 0.322, 10.16], [10.354, 2.016, 2.99], [1.13, 8.092, 10.501], [0.675, 9.745, 2.435], [5.308, 7.514, 3.042], [8.225, 4.018, 8.406], [3.484, 1.522, 7.533], [7.262, 1.687, 1.398], [5.312, 4.529, 3.206], [0.109, 3.239, 0.148], [4.172, 5.363, 8.669], [6.65, 1.634, 8.589], [0.892, 6.357, 8.249], [0.121, 10.6, 0.057], [6.236, 7.758, 6.158], [2.228, 3.92, 2.202], [1.496, 9.58, 7.756], [7.942, 10.071, 0.254]], "N": [[10.217, 5.809, 7.116], [0.139, 6.69, 9.882], [4.006, 3.621, 2.319], [9.159, 10.443, 9.504], [6.226, 3.973, 4.909], [6.042, 1.941, 2.751], [0.433, 10.081, 6.333]], "O": [[4.162, 4.097, 9.835], [2.738, 7.418, 0.065], [10.048, 3.408, 1.764], [2.316, 9.235, 2.455], [7.082, 1.449, 5.276], [7.5, 8.539, 10.153], [0.42, 0.793, 1.782], [8.271, 2.299, 9.026], [7.611, 3.284, 0.806], [2.578, 2.181, 8.889], [5.223, 7.201, 1.331], [1.927, 1.847, 5.982], [7.929, 5.767, 9.272], [2.283, 6.793, 5.102], [1.259, 9.711, 9.523], [9.287, 8.215, 7.8], [8.375, 2.85, 3.27], [10.269, 9.627, 3.731], [8.926, 5.576, 1.15], [10.246, 1.531, 4.698], [4.407, 7.816, 6.497], [2.992, 4.273, 4.864], [0.076, 9.017, 0.962], [6.492, 3.3, 7.842], [1.426, 2.816, 3.397], [3.124, 9.928, 4.87], [1.861, 5.505, 2.762], [9.797, 4.236, 9.641], [3.118, 10.368, 7.422], [5.862, 9.7, 5.826], [7.368, 0.253, 7.606], [4.062, 1.699, 0.49], [0.578, 3.908, 5.642], [8.733, 3.737, 6.777], [4.889, 9.172, 3.113], [9.118, 5.122, 4.595], [7.677, 6.539, 6.294], [5.003, 5.181, 7.11], [5.013, 6.773, 9.476], [4.961, 1.092, 8.592], [2.579, 5.664, 7.967], [1.71, 7.866, 7.602], [0.066, 1.7, 9.985], [8.334, 0.347, 1.656], [4.424, 2.546, 6.47], [1.879, 3.412, 0.496], [10.286, 1.65, 7.443], [7.059, 5.014, 2.784], [4.352, 6.04, 3.577], [9.872, 7.711, 5.334], [6.571, 0.751, 10.48], [8.413, 9.762, 5.526], [6.447, 7.185, 4.379], [6.694, 8.236, 7.847], [4.557, 9.298, 10.406], [3.545, 0.87, 2.86]], "Si": [[9.556, 1.325, 8.832], [9.812, 4.615, 5.98], [4.301, 7.733, 0.123], [5.511, 3.735, 6.534], [1.803, 3.175, 4.976], [3.196, 2.885, 10.179], [0.367, 1.114, 6.057], [9.992, 9.307, 5.239], [3.482, 9.916, 3.316], [8.368, 4.186, 1.937], [9.416, 5.771, 10.226], [6.947, 2.537, 4.093], [4.438, 2.03, 2.237], [9.23, 7.078, 6.675], [7.182, 0.024, 5.974], [2.781, 5.737, 4.05]]}}, "run_times": ["melt and quench on the learned potential PET-MAD-S 1.6 (with VASP's single points, to correct its pressure), 6 runs (99 to 102 atoms): 2,600 to 6,880 s each on 4 vCPUs (AMD EPYC, Intel Xeon).", "r²SCAN+rVV10 relaxation in VASP, 6 runs (99 to 102 atoms): 259 to 756 s each on 16 vCPUs (AMD EPYC).", "r²SCAN response to a field in VASP, 4 runs (99 to 102 atoms): 420 to 852 s each on 16 vCPUs (AMD EPYC, Intel Xeon).", "r²SCAN+rVV10 force constants in VASP, 4 runs (99 to 102 atoms): 314 to 1,245 s each on 16 vCPUs (AMD EPYC, Intel Xeon).", "r²SCAN+rVV10 elastic constants in VASP, with no result: 636 s on 16 vCPUs (Intel Xeon).", "HSE06 levels in VASP, 4 runs (99 to 102 atoms): 82 to 115 s each on 16 vCPUs (AMD EPYC, Intel Xeon).", "r²SCAN optical spectrum in VASP, 4 runs (99 to 102 atoms): 311 to 690 s each on 16 vCPUs (AMD EPYC, Intel Xeon).", "r²SCAN+rVV10 elastic constants in VASP, 5 runs (99 to 102 atoms): 588 to 820 s each on 16 vCPUs (AMD EPYC, Intel Xeon)."]}